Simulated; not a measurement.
{"formula": "YScZn6", "space_group": "P4/mmm", "property": "orbital make-up of the electronic states", "method": {"name": "r²SCAN, with Löwdin's projections of the states", "program": "our DFT code", "known_error": "In our tests on 61 crystals, our DFT code and VASP agreed within 0.05 eV on a centre and 1 point on a share nine times in ten, but another choice of orbitals often changes a share by 10 to 60% of itself, and typically moves a centre by 0.1 eV, or by 0.3 for an early metal's d and 0.7 for a metal's p."}, "notes": ["Our DFT code projects the states on free atoms' orbitals, made orthogonal by Löwdin's method, and our own script averages over energy, so counts and shares are approximate.", "A shell's centre is the mean energy of the middle 80% of its filled states, over all its element's atoms, and its marks are the means around their 10% and 90% points. Its count includes its share of the bonds, so a formally empty shell has one too.", "In our tests against measurement (in arXiv:1505.05245 and arXiv:2007.11150), r²SCAN put the d states of Zn and Cd 1.6 to 3.2 eV too high.", "Energies are from the Fermi level, and states are counted down to −17 eV. A shell may have gaps between its marks, so its centre is a mean and needn't be a level. Weight in a distant band can pull a mark far out, and the centre too.", "Densities of states are of both spins, and are converged to about 5%, except beside narrow peaks and in dips. Those at the Fermi level are averaged over about 0.1 eV, so beside a steep edge they take in its tail.", "The d shells of Y and Sc are wide enough to take in part of the neighbours' states, so their weight in the filled states and at the Fermi level can be too high."], "caution": "Some of these results are doubtful; see the notes after them.", "values": {"filled_shells": {"Y 4d": {"electrons_per_atom": 3.4, "centre_eV": -2.53, "lower_mark_eV": -6.4, "upper_mark_eV": -0.7}, "Sc 3d": {"electrons_per_atom": 2.6, "centre_eV": -2.21, "lower_mark_eV": -5.9, "upper_mark_eV": -0.5}, "Zn 3d": {"electrons_per_atom": 10.0, "centre_eV": -7.79, "lower_mark_eV": -8.2, "upper_mark_eV": -7.4}}, "states_at_the_fermi_level_per_eV_per_atom": 0.3, "mean_states_per_eV_per_atom_in_ranges_from_the_fermi_level": {"−1.5 to 0 eV": 0.35, "−0.3 to 0 eV": 0.25, "0 to 0.3 eV": 0.36, "0 to 1.5 eV": 0.38}, "shares_at_the_fermi_level_percent": {"Sc 3d": 29, "Y 4d": 25, "Zn 3d": 2, "the rest": 45}, "states_at_the_fermi_level_per_eV_per_atom_of_its_element": {"Y 4d": 0.58, "Sc 3d": 0.68, "Zn 3d": 0.008}}, "structure": {"cell": {"a": 4.556, "c": 6.431}, "sites": [["Y", "1a", 0, 0, 0], ["Sc", "1d", 0.5, 0.5, 0.5], ["Zn", "1b", 0, 0, 0.5], ["Zn", "1c", 0.5, 0.5, 0], ["Zn", "4i", 0, 0.5, 0.2661]], "relaxed_in": "r²SCAN", "starting_structure": "a calculated one from the Open Quantum Materials Database"}, "ground_state": {"method": "r²SCAN", "program": "our DFT code", "energy_above_hull_meV_per_atom": 81, "magnetic_order": "none"}, "notes_on_the_results": {"notes": ["Within 1.5 eV of the Fermi level the density of states, per eV and atom and averaged over about 0.1 eV, is highest (0.67) at the upper end of that range. Within 1.5 eV of the Fermi level it is lowest (0.18) at +0.65 eV.", "The rest of the states lies in shells that aren't named, such as most elements' outer s, or in no orbital, as between the atoms. At the Fermi level it is so large that the named shells are a poor description. Most metals' empty p shells aren't projected on, so their neighbours' counts and shares take in part of that weight."]}, "run_times": {"this_property": ["Our DFT code, r²SCAN single point with density of states (8 atoms, 384 k-points, 2,250-point k-mesh for the density of states): 13 s on 16 vCPUs (AMD EPYC)."]}}